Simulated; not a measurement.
{"material": "monolayer arsenene on Cu₃Au(111)", "family": "contacts to monolayer semiconductors", "design": {"channel": "arsenene", "contact": "Cu3Au", "face": null}, "system": "monolayer arsenene on Cu₃Au(111)", "channel": "arsenene", "contact": "Cu₃Au", "contact_structure": "L1₂", "contact_face": "(111)", "method": "One unstrained sheet on a slab of the contact, relaxed in r²SCAN+rVV10 by our DFT code, with 0.1 eV of Gaussian smearing, from a structure that the learned potential PET-MAD had chosen and relaxed. The free sheet's HSE06 band edges, with spin–orbit shifts from r²SCAN in VASP, are placed by the electrostatic potential at the sheet's innermost atoms. The values are the cells' weighted mean.", "check_against_measurements": {"summary": "Against published spectra of 18 monolayers on clean conductors (such as those of Bruix et al.), hole barriers were 0.20 eV off (root mean square, and 0.64 at worst), and the change from one channel to another 0.13 eV off, while three monolayer transistors' electron barriers (Xing et al. and Liu et al.) were 0.16 to 0.63 eV under the calculated ones. The change from one contact to another is much less sure: in those spectra it was 0.23 eV off, no better than predicting no change (0.20), and in devices, mostly of thicker flakes that were calculated as one sheet, it was 0.34 eV off against 0.42, a gain that rests on one laboratory's series, with only 5 of 14 large calculated changes measured at half their size or more. One more measured contact gave no result, as its relaxation didn't settle. A later comparison, with one spectrum each of MoSSe, WSSe, PtTe₂, phosphorene, arsenene and PbI₂ (such as that of Sakano et al.), was worse: their hole barriers were 0.38 eV off (0.73 for phosphorene), and a change of channel 0.41 eV, against 0.73 for predicting none. Beyond those, only the dichalcogenides of Mo and W, PtSe₂, InSe and GaSe were compared. The other properties, the metallic compounds and most of the other contacts weren't.", "properties": {"electron barrier": {"bar": "missed, with an error of 0.23 eV in a change of contact in spectra, against 0.20 for predicting no change, though it met the bar in devices and, over all the spectra, for a change of channel", "least_change_taken_as_resolved": "0.45 eV"}, "hole barrier": {"bar": "missed, with an error of 0.23 eV in a change of contact in spectra, against 0.20 for predicting no change, though it met the bar in devices and, over all the spectra, for a change of channel", "least_change_taken_as_resolved": "0.45 eV"}}, "failed": {"a barrier's change between two contacts, against spectra": "an error in a change of 0.23 eV, against a bar of 0.40 and 0.20 for predicting no change, though it beat that against devices"}}, "limits": "This is an ideal, clean and static contact to an undoped sheet, unlike a metal that is evaporated straight onto one. The free sheet's edges are moved rigidly, which leaves out the contact's screening of the gap and the mixing of their states. Barriers read from transistors can be far lower. Only pure Fe, Co and Ni have spin, and no charge density wave is looked for, though a contact's free top layer can relax into one. The sheet can shift one thin slab's work function by up to about 0.3 eV.", "caution": "Some of these results are doubtful; see the notes after them.", "definitions": "The electron barrier is the sheet's conduction edge less the Fermi level, and the hole barrier the Fermi level less its valence edge. The spacing is between the two facing planes of atoms. The work of separation parts the two without letting either relax.", "free_sheet": {"structure": "buckled honeycomb", "lattice_A": [3.559, 3.559], "ionisation_energy_eV": 5.683, "electron_affinity_eV": 3.578}, "values": {"electron_barrier_eV": 0.687, "hole_barrier_eV": 1.418, "work_function_of_slab_underside_eV": 4.917, "vacuum_level_change_on_adding_sheet_eV": -0.561, "rigid_work_of_separation_J_per_m2": 1.119, "spacing_between_outer_planes_A": 2.335}, "cells": [{"contact_thickness": "5 planes", "contact_strains": [0.0157, 0.0157], "area_A2": 98.75, "weight": 0.5, "values": {"electron_barrier_eV": 0.688, "hole_barrier_eV": 1.417, "work_function_of_slab_underside_eV": 4.923, "vacuum_level_change_on_adding_sheet_eV": -0.569, "rigid_work_of_separation_J_per_m2": 1.138, "spacing_between_outer_planes_A": 2.339}, "largest_force_eV_per_A": 0.037, "structure_from_learned_potential": {"cell_A": [[10.678, 0.0, 0.0], [-5.339, 9.248, 0.0], [0.0, 0.0, 26.55]], "symbols": ["As", "As", "As", "As", "As", "As", "As", "As", "As", "As", "As", "As", "As", "As", "As", "As", "As", "As", "Au", "Au", "Au", "Au", "Cu", "Cu", "Cu", "Cu", "Cu", "Cu", "Cu", "Cu", "Cu", "Cu", "Cu", "Cu", "Au", "Au", "Au", "Au", "Cu", "Cu", "Cu", "Cu", "Cu", "Cu", "Cu", "Cu", "Cu", "Cu", "Cu", "Cu", "Au", "Au", "Au", "Au", "Cu", "Cu", "Cu", "Cu", "Cu", "Cu", "Cu", "Cu", "Cu", "Cu", "Cu", "Cu", "Au", "Au", "Au", "Au", "Cu", "Cu", "Cu", "Cu", "Cu", "Cu", "Cu", "Cu", "Cu", "Cu", "Cu", "Cu", "Au", "Au", "Au", "Au", "Cu", "Cu", "Cu", "Cu", "Cu", "Cu", "Cu", "Cu", "Cu", "Cu", "Cu", "Cu"], "positions_A": [[5.339, 3.079, 17.724], [7.091, 4.088, 19.203], [3.633, 6.235, 17.948], [5.336, 7.137, 19.548], [1.879, 9.276, 17.949], [3.515, 10.292, 19.55], [8.921, 2.973, 17.949], [10.673, 4.126, 19.253], [7.042, 6.233, 17.952], [8.916, 7.176, 19.256], [5.336, 9.24, 18.27], [7.155, 10.292, 19.548], [12.428, 2.974, 17.947], [14.257, 4.09, 19.198], [10.677, 6.161, 17.777], [12.433, 7.178, 19.253], [8.797, 9.273, 17.952], [10.676, 10.299, 19.205], [5.337, -0.024, 15.558], [2.648, 4.632, 15.558], [-0.001, -0.004, 15.661], [-2.65, 4.633, 15.56], [2.651, 9.287, 15.593], [5.337, 4.678, 15.532], [-2.656, 9.285, 15.594], [-0.001, 4.7, 15.522], [1.263, 6.893, 15.522], [3.951, 2.28, 15.53], [-4.035, 6.897, 15.592], [-1.382, 2.299, 15.59], [4.029, 6.897, 15.592], [6.718, 2.284, 15.534], [-1.268, 6.895, 15.523], [1.376, 2.3, 15.591], [2.67, 7.706, 13.456], [5.339, 3.082, 13.456], [-2.67, 7.706, 13.456], [0.0, 3.082, 13.456], [5.339, 7.706, 13.448], [8.009, 3.082, 13.448], [0.0, 7.706, 13.448], [2.67, 3.082, 13.448], [4.004, 5.394, 13.448], [6.674, 0.771, 13.448], [-1.335, 5.394, 13.448], [1.335, 0.771, 13.448], [6.674, 5.394, 13.448], [9.344, 0.771, 13.448], [1.335, 5.394, 13.448], [4.004, 0.771, 13.448], [5.339, 6.165, 11.311], [8.009, 1.541, 11.311], [0.0, 6.165, 11.311], [2.67, 1.541, 11.311], [-2.67, 6.165, 11.324], [0.0, 1.541, 11.324], [2.67, 6.165, 11.324], [5.339, 1.541, 11.324], [6.674, 3.853, 11.324], [4.004, 8.477, 11.324], [1.335, 3.853, 11.324], [-1.335, 8.477, 11.324], [-1.335, 3.853, 11.324], [-4.004, 8.477, 11.324], [4.004, 3.853, 11.324], [1.335, 8.477, 11.324], [-2.67, 4.624, 9.215], [0.0, 0.0, 9.215], [2.67, 4.624, 9.215], [5.339, 0.0, 9.215], [0.0, 4.624, 9.168], [-2.67, 9.248, 9.168], [5.339, 4.624, 9.168], [2.67, 9.248, 9.168], [-1.335, 2.312, 9.168], [-4.004, 6.936, 9.168], [4.004, 2.312, 9.168], [1.335, 6.936, 9.168], [1.335, 2.312, 9.168], [-1.335, 6.936, 9.168], [6.674, 2.312, 9.168], [4.004, 6.936, 9.168], [0.0, 3.082, 7.0], [-2.67, 7.706, 7.0], [5.339, 3.082, 7.0], [2.67, 7.706, 7.0], [2.67, 3.082, 7.092], [0.0, 7.706, 7.092], [8.009, 3.082, 7.092], [5.339, 7.706, 7.092], [1.335, 0.771, 7.092], [-1.335, 5.394, 7.092], [6.674, 0.771, 7.092], [4.004, 5.394, 7.092], [4.004, 0.771, 7.092], [1.335, 5.394, 7.092], [9.344, 0.771, 7.092], [6.674, 5.394, 7.092]]}, "structure_after_dft": {"cell_A": [[10.678, 0.0, 0.0], [-5.339, 9.248, 0.0], [0.0, 0.0, 26.55]], "symbols": ["As", "As", "As", "As", "As", "As", "As", "As", "As", "As", "As", "As", "As", "As", "As", "As", "As", "As", "Au", "Au", "Au", "Au", "Cu", "Cu", "Cu", "Cu", "Cu", "Cu", "Cu", "Cu", "Cu", "Cu", "Cu", "Cu", "Au", "Au", "Au", "Au", "Cu", "Cu", "Cu", "Cu", "Cu", "Cu", "Cu", "Cu", "Cu", "Cu", "Cu", "Cu", "Au", "Au", "Au", "Au", "Cu", "Cu", "Cu", "Cu", "Cu", "Cu", "Cu", "Cu", "Cu", "Cu", "Cu", "Cu", "Au", "Au", "Au", "Au", "Cu", "Cu", "Cu", "Cu", "Cu", "Cu", "Cu", "Cu", "Cu", "Cu", "Cu", "Cu", "Au", "Au", "Au", "Au", "Cu", "Cu", "Cu", "Cu", "Cu", "Cu", "Cu", "Cu", "Cu", "Cu", "Cu", "Cu"], "positions_A": [[5.338, 3.077, 17.689], [7.091, 4.09, 19.167], [3.614, 6.223, 17.894], [5.337, 7.132, 19.463], [1.861, 9.26, 17.894], [3.508, 10.3, 19.463], [8.923, 2.999, 17.894], [10.678, 4.156, 19.19], [7.059, 6.223, 17.894], [8.94, 7.163, 19.19], [5.337, 9.244, 18.205], [7.167, 10.3, 19.464], [12.432, 2.998, 17.894], [14.264, 4.09, 19.168], [10.676, 6.161, 17.679], [12.412, 7.162, 19.188], [8.814, 9.261, 17.895], [10.677, 10.3, 19.168], [5.339, -0.019, 15.539], [2.653, 4.633, 15.539], [-0.001, -0.001, 15.621], [-2.653, 4.634, 15.539], [2.655, 9.292, 15.56], [5.339, 4.655, 15.522], [-2.656, 9.292, 15.56], [0.0, 4.699, 15.511], [1.27, 6.898, 15.511], [3.978, 2.296, 15.522], [-4.037, 6.901, 15.559], [-1.381, 2.301, 15.559], [4.036, 6.901, 15.56], [6.701, 2.297, 15.522], [-1.27, 6.899, 15.511], [1.38, 2.3, 15.559], [2.67, 7.706, 13.446], [5.339, 3.082, 13.446], [-2.67, 7.706, 13.446], [0.0, 3.082, 13.446], [5.339, 7.706, 13.433], [8.009, 3.082, 13.433], [0.0, 7.706, 13.433], [2.67, 3.082, 13.433], [4.004, 5.394, 13.433], [6.674, 0.771, 13.433], [-1.335, 5.394, 13.433], [1.335, 0.771, 13.433], [6.674, 5.394, 13.433], [9.344, 0.771, 13.433], [1.335, 5.394, 13.433], [4.004, 0.771, 13.433], [5.339, 6.165, 11.316], [8.009, 1.541, 11.316], [0.0, 6.165, 11.316], [2.67, 1.541, 11.316], [-2.67, 6.165, 11.332], [0.0, 1.541, 11.332], [2.67, 6.165, 11.332], [5.339, 1.541, 11.332], [6.674, 3.853, 11.332], [4.004, 8.477, 11.332], [1.335, 3.853, 11.332], [-1.335, 8.477, 11.332], [-1.335, 3.853, 11.332], [-4.004, 8.477, 11.332], [4.004, 3.853, 11.332], [1.335, 8.477, 11.332], [-2.67, 4.624, 9.243], [0.0, 0.0, 9.243], [2.67, 4.624, 9.243], [5.339, 0.0, 9.243], [0.0, 4.624, 9.203], [-2.67, 9.248, 9.203], [5.339, 4.624, 9.203], [2.67, 9.248, 9.203], [-1.335, 2.312, 9.203], [-4.004, 6.936, 9.203], [4.004, 2.312, 9.203], [1.335, 6.936, 9.203], [1.335, 2.312, 9.203], [-1.335, 6.936, 9.203], [6.674, 2.312, 9.203], [4.004, 6.936, 9.203], [0.0, 3.082, 7.055], [-2.67, 7.706, 7.055], [5.339, 3.082, 7.055], [2.67, 7.706, 7.055], [2.67, 3.082, 7.137], [0.0, 7.706, 7.137], [8.009, 3.082, 7.137], [5.339, 7.706, 7.137], [1.335, 0.771, 7.137], [-1.335, 5.394, 7.137], [6.674, 0.771, 7.137], [4.004, 5.394, 7.137], [4.004, 0.771, 7.137], [1.335, 5.394, 7.137], [9.344, 0.771, 7.137], [6.674, 5.394, 7.137]]}}, {"contact_thickness": "6 planes", "contact_strains": [0.0157, 0.0157], "area_A2": 98.75, "weight": 0.5, "values": {"electron_barrier_eV": 0.685, "hole_barrier_eV": 1.419, "work_function_of_slab_underside_eV": 4.91, "vacuum_level_change_on_adding_sheet_eV": -0.553, "rigid_work_of_separation_J_per_m2": 1.101, "spacing_between_outer_planes_A": 2.331}, "largest_force_eV_per_A": 0.012, "structure_from_learned_potential": {"cell_A": [[10.678, 0.0, 0.0], [-5.339, 9.248, 0.0], [0.0, 0.0, 28.698]], "symbols": ["As", "As", "As", "As", "As", "As", "As", "As", "As", "As", "As", "As", "As", "As", "As", "As", "As", "As", "Au", "Au", "Au", "Au", "Cu", "Cu", "Cu", "Cu", "Cu", "Cu", "Cu", "Cu", "Cu", "Cu", "Cu", "Cu", "Au", "Au", "Au", "Au", "Cu", "Cu", "Cu", "Cu", "Cu", "Cu", "Cu", "Cu", "Cu", "Cu", "Cu", "Cu", "Au", "Au", "Au", "Au", "Cu", "Cu", "Cu", "Cu", "Cu", "Cu", "Cu", "Cu", "Cu", "Cu", "Cu", "Cu", "Au", "Au", "Au", "Au", "Cu", "Cu", "Cu", "Cu", "Cu", "Cu", "Cu", "Cu", "Cu", "Cu", "Cu", "Cu", "Au", "Au", "Au", "Au", "Cu", "Cu", "Cu", "Cu", "Cu", "Cu", "Cu", "Cu", "Cu", "Cu", "Cu", "Cu", "Au", "Au", "Au", "Au", "Cu", "Cu", "Cu", "Cu", "Cu", "Cu", "Cu", "Cu", "Cu", "Cu", "Cu", "Cu"], "positions_A": [[3.64, 6.233, 20.093], [5.342, 7.14, 21.692], [1.882, 9.271, 20.097], [3.513, 10.295, 21.698], [0.008, 12.321, 19.867], [1.754, 13.337, 21.347], [7.045, 6.234, 20.094], [8.923, 7.172, 21.397], [5.336, 9.245, 20.417], [7.161, 10.292, 21.693], [3.586, 12.223, 20.096], [5.342, 13.373, 21.397], [10.685, 6.159, 19.919], [12.44, 7.172, 21.399], [8.798, 9.27, 20.094], [10.677, 10.294, 21.349], [7.096, 12.221, 20.091], [8.928, 13.334, 21.341], [5.339, -0.024, 17.705], [2.652, 4.633, 17.704], [0.0, -0.001, 17.807], [-2.648, 4.635, 17.706], [2.653, 9.285, 17.737], [5.34, 4.678, 17.673], [-2.655, 9.286, 17.736], [0.001, 4.699, 17.666], [1.266, 6.893, 17.665], [3.954, 2.281, 17.672], [-4.034, 6.899, 17.735], [-1.378, 2.304, 17.736], [4.03, 6.9, 17.736], [6.72, 2.284, 17.677], [-1.267, 6.895, 17.662], [1.376, 2.304, 17.735], [2.67, 7.706, 15.596], [5.339, 3.082, 15.596], [-2.67, 7.706, 15.596], [0.0, 3.082, 15.596], [5.339, 7.706, 15.594], [8.009, 3.082, 15.594], [0.0, 7.706, 15.594], [2.67, 3.082, 15.594], [4.004, 5.394, 15.594], [6.674, 0.771, 15.594], [-1.335, 5.394, 15.594], [1.335, 0.771, 15.594], [6.674, 5.394, 15.594], [9.344, 0.771, 15.594], [1.335, 5.394, 15.594], [4.004, 0.771, 15.594], [5.339, 6.165, 13.458], [8.009, 1.541, 13.458], [0.0, 6.165, 13.458], [2.67, 1.541, 13.458], [-2.67, 6.165, 13.462], [0.0, 1.541, 13.462], [2.67, 6.165, 13.462], [5.339, 1.541, 13.462], [6.674, 3.853, 13.462], [4.004, 8.477, 13.462], [1.335, 3.853, 13.462], [-1.335, 8.477, 13.462], [-1.335, 3.853, 13.462], [-4.004, 8.477, 13.462], [4.004, 3.853, 13.462], [1.335, 8.477, 13.462], [-2.67, 4.624, 11.317], [0.0, 0.0, 11.317], [2.67, 4.624, 11.317], [5.339, 0.0, 11.317], [0.0, 4.624, 11.322], [-2.67, 9.248, 11.322], [5.339, 4.624, 11.322], [2.67, 9.248, 11.322], [-1.335, 2.312, 11.322], [-4.004, 6.936, 11.322], [4.004, 2.312, 11.322], [1.335, 6.936, 11.322], [1.335, 2.312, 11.322], [-1.335, 6.936, 11.322], [6.674, 2.312, 11.322], [4.004, 6.936, 11.322], [0.0, 3.082, 9.215], [-2.67, 7.706, 9.215], [5.339, 3.082, 9.215], [2.67, 7.706, 9.215], [2.67, 3.082, 9.17], [0.0, 7.706, 9.17], [8.009, 3.082, 9.17], [5.339, 7.706, 9.17], [1.335, 0.771, 9.17], [-1.335, 5.394, 9.17], [6.674, 0.771, 9.17], [4.004, 5.394, 9.17], [4.004, 0.771, 9.17], [1.335, 5.394, 9.17], [9.344, 0.771, 9.17], [6.674, 5.394, 9.17], [2.67, 1.541, 7.0], [0.0, 6.165, 7.0], [8.009, 1.541, 7.0], [5.339, 6.165, 7.0], [5.339, 1.541, 7.093], [2.67, 6.165, 7.093], [0.0, 1.541, 7.093], [-2.67, 6.165, 7.093], [-1.335, 8.477, 7.093], [1.335, 3.853, 7.093], [4.004, 8.477, 7.093], [6.674, 3.853, 7.093], [1.335, 8.477, 7.093], [4.004, 3.853, 7.093], [-4.004, 8.477, 7.093], [-1.335, 3.853, 7.093]]}, "structure_after_dft": {"cell_A": [[10.678, 0.0, 0.0], [-5.339, 9.248, 0.0], [0.0, 0.0, 28.698]], "symbols": ["As", "As", "As", "As", "As", "As", "As", "As", "As", "As", "As", "As", "As", "As", "As", "As", "As", "As", "Au", "Au", "Au", "Au", "Cu", "Cu", "Cu", "Cu", "Cu", "Cu", "Cu", "Cu", "Cu", "Cu", "Cu", "Cu", "Au", "Au", "Au", "Au", "Cu", "Cu", "Cu", "Cu", "Cu", "Cu", "Cu", "Cu", "Cu", "Cu", "Cu", "Cu", "Au", "Au", "Au", "Au", "Cu", "Cu", "Cu", "Cu", "Cu", "Cu", "Cu", "Cu", "Cu", "Cu", "Cu", "Cu", "Au", "Au", "Au", "Au", "Cu", "Cu", "Cu", "Cu", "Cu", "Cu", "Cu", "Cu", "Cu", "Cu", "Cu", "Cu", "Au", "Au", "Au", "Au", "Cu", "Cu", "Cu", "Cu", "Cu", "Cu", "Cu", "Cu", "Cu", "Cu", "Cu", "Cu", "Au", "Au", "Au", "Au", "Cu", "Cu", "Cu", "Cu", "Cu", "Cu", "Cu", "Cu", "Cu", "Cu", "Cu", "Cu"], "positions_A": [[3.615, 6.23, 20.017], [5.341, 7.127, 21.591], [1.868, 9.256, 20.018], [3.508, 10.302, 21.592], [0.002, 12.326, 19.792], [1.754, 13.338, 21.273], [7.067, 6.23, 20.016], [8.949, 7.161, 21.32], [5.34, 9.244, 20.342], [7.174, 10.302, 21.591], [3.594, 12.246, 20.018], [5.341, 13.41, 21.321], [10.681, 6.162, 19.802], [12.412, 7.16, 21.321], [8.813, 9.256, 20.017], [10.68, 10.303, 21.273], [7.087, 12.245, 20.018], [8.928, 13.338, 21.273], [5.339, -0.022, 17.672], [2.651, 4.634, 17.672], [0.0, -0.001, 17.745], [-2.651, 4.634, 17.672], [2.658, 9.293, 17.689], [5.339, 4.66, 17.652], [-2.658, 9.292, 17.689], [0.0, 4.692, 17.643], [1.276, 6.902, 17.643], [3.972, 2.293, 17.652], [-4.037, 6.903, 17.689], [-1.38, 2.299, 17.689], [4.038, 6.903, 17.689], [6.706, 2.293, 17.652], [-1.276, 6.902, 17.643], [1.38, 2.299, 17.689], [2.67, 7.706, 15.576], [5.339, 3.082, 15.576], [-2.67, 7.706, 15.576], [0.0, 3.082, 15.576], [5.339, 7.706, 15.567], [8.009, 3.082, 15.567], [0.0, 7.706, 15.567], [2.67, 3.082, 15.567], [4.004, 5.394, 15.567], [6.674, 0.771, 15.567], [-1.335, 5.394, 15.567], [1.335, 0.771, 15.567], [6.674, 5.394, 15.567], [9.344, 0.771, 15.567], [1.335, 5.394, 15.567], [4.004, 0.771, 15.567], [5.339, 6.165, 13.456], [8.009, 1.541, 13.456], [0.0, 6.165, 13.456], [2.67, 1.541, 13.456], [-2.67, 6.165, 13.457], [0.0, 1.541, 13.457], [2.67, 6.165, 13.457], [5.339, 1.541, 13.457], [6.674, 3.853, 13.457], [4.004, 8.477, 13.457], [1.335, 3.853, 13.457], [-1.335, 8.477, 13.457], [-1.335, 3.853, 13.457], [-4.004, 8.477, 13.457], [4.004, 3.853, 13.457], [1.335, 8.477, 13.457], [-2.67, 4.624, 11.337], [0.0, 0.0, 11.337], [2.67, 4.624, 11.337], [5.339, 0.0, 11.337], [0.0, 4.624, 11.345], [-2.67, 9.248, 11.345], [5.339, 4.624, 11.345], [2.67, 9.248, 11.345], [-1.335, 2.312, 11.345], [-4.004, 6.936, 11.345], [4.004, 2.312, 11.345], [1.335, 6.936, 11.345], [1.335, 2.312, 11.345], [-1.335, 6.936, 11.345], [6.674, 2.312, 11.345], [4.004, 6.936, 11.345], [0.0, 3.082, 9.259], [-2.67, 7.706, 9.259], [5.339, 3.082, 9.259], [2.67, 7.706, 9.259], [2.67, 3.082, 9.221], [0.0, 7.706, 9.221], [8.009, 3.082, 9.221], [5.339, 7.706, 9.221], [1.335, 0.771, 9.221], [-1.335, 5.394, 9.221], [6.674, 0.771, 9.221], [4.004, 5.394, 9.221], [4.004, 0.771, 9.221], [1.335, 5.394, 9.221], [9.344, 0.771, 9.221], [6.674, 5.394, 9.221], [2.67, 1.541, 7.069], [0.0, 6.165, 7.069], [8.009, 1.541, 7.069], [5.339, 6.165, 7.069], [5.339, 1.541, 7.159], [2.67, 6.165, 7.159], [0.0, 1.541, 7.159], [-2.67, 6.165, 7.159], [-1.335, 8.477, 7.159], [1.335, 3.853, 7.159], [4.004, 8.477, 7.159], [6.674, 3.853, 7.159], [1.335, 8.477, 7.159], [4.004, 3.853, 7.159], [-4.004, 8.477, 7.159], [-1.335, 3.853, 7.159]]}}], "notes_on_the_results": {"notes": ["in the first cell, the atoms of the sheet's lowest plane lie from 2.14 to 2.66 Å over the contact's top plane, and the barriers are means over places that differ by up to 0.07 eV", "in the second cell, the atoms of the sheet's lowest plane lie from 2.12 to 2.67 Å over the contact's top plane, and the barriers are means over places that differ by up to 0.07 eV", "the sheet is chemically bound, by over 1 J/m², so mixed states may lie in its gap, and the barriers only say where the free sheet's edges would lie"]}, "run_times": ["starting structure from the learned potential PET-MAD, 2 runs (98 to 114 atoms): 102 to 113 s each on 16 vCPUs (AMD EPYC).", "r²SCAN+rVV10 relaxation in our DFT code, 2 runs (98 to 114 atoms): 450 to 563 s each on 60 vCPUs (AMD EPYC, Intel Xeon).", "r²SCAN+rVV10 single point in our DFT code, 2 runs (98 to 114 atoms): 194 to 395 s each on 60 vCPUs (AMD EPYC).", "r²SCAN+rVV10 single points on the whole and its two parts in our DFT code, 2 runs (98 to 114 atoms): 122 to 141 s each on 60 vCPUs (AMD EPYC)."]}